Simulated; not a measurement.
{"formula": "Be2SnGeP4", "space_group": "I-4", "property": "Mössbauer parameters", "of": {"nucleus": "119Sn"}, "method": {"name": "r²SCAN", "program": "dft", "known_error": "In our tests its isomer shifts missed 27 measured ones by 0.12 mm/s on average, and its splittings were typically a quarter off, and too large for tin(II)."}, "notes": ["The parameters are for atoms at rest. The splitting has the sign of eQVzz, for the excited nucleus's tabulated quadrupole moment Q of −132 mb (Stone, IAEA, INDC(NDS)-0833, 2021).", "The isomer shift is against CaSnO₃ or SnO₂, from the density at the nucleus by a straight line that is fitted to measured shifts. How well it ranks similar crystals hasn't been tested.", "Spin–orbit coupling is left out, which can move the gradients at and beside Sn. In our tests it moved some heavy elements' by next to nothing, and Bi's in Bi₂Se₃ by over half.", "The remaining notes are on the crystal's structure and ground state.", "The gap in r²SCAN is typically 20 to 30% too narrow, by our tests."], "structure": {"cell": {"a": 5.297, "c": 10.645}, "sites": [["Be", "2a", 0, 0, 0], ["Be", "2c", 0, 0.5, 0.25], ["Sn", "2b", 0, 0, 0.5], ["Ge", "2d", 0, 0.5, 0.75], ["P", "8g", 0.2121, 0.2351, 0.1302]], "relaxed_in": "r²SCAN", "starting_structure": "a calculated one from the Open Quantum Materials Database"}, "values": {"sites": {"Sn": {"isomer_shift_mm_per_s": 1.62, "quadrupole_splitting_mm_per_s": 0.01, "Vzz_1e21_V_per_m2": -0.147, "asymmetry": 0, "Vzz_axis": "along c"}}}, "ground_state": {"method": "r²SCAN", "program": "dft", "energy_above_hull_meV_per_atom": 14, "magnetic_order": "none"}, "notes_on_the_results": {"notes": ["By Löwdin's projections, Sn's valence shell holds 1.24 s and 2.20 p electrons, of which the p orbital along the axis of Vzz holds 0.74 electrons, and the two across it 0.73 each on average. These counts move charge from anions to cations, so they compare only between sites with like neighbours, and to about 0.03 electron. So small an imbalance says little about the gradient. In a few test crystals an s electron was worth about +3.6 mm/s of shift, and a p electron −0.4."]}, "run_times": {"this_property": ["r²SCAN single point with electric field gradients (8 atoms, 245 k-points): 8 s on 4 vCPUs (Intel Xeon).", "r²SCAN single point (8 atoms, 245 k-points): 14 s on 4 vCPUs (Intel Xeon).", "Together these used 88 vCPU-seconds."]}}